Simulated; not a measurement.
{"formula": "Sr4BiAsI2", "space_group": "P2/m", "property": "refractive index and optical absorption", "method": {"name": "r²SCAN+rVV10 by independent particles, moved to HSE06's gap, without excitons, local fields, phonons or spin–orbit coupling", "program": "dft", "known_error": "In our tests on 54 crystals with direct gaps over 1.2 eV, it missed the refractive index measured below the gap by 3% on average, while Abbe numbers were about a quarter too high, and absorption near the edge was often only half the measured."}, "notes": ["If p, d or f levels of Bi and I form a band edge, spin–orbit coupling mixes them, which can brighten a weak or forbidden transition, though not one that parity forbids, and can shrink the spread between polarisations.", "The onsets share the error of HSE06's gap. In our tests on 56 compounds of Tl, Pb or Bi, HSE06 without spin–orbit coupling missed the measured gap by 0.5 eV on average, and was usually too wide.", "The remaining notes are on the crystal's structure and ground state.", "The ground state's two gaps alone don't show whether spin–orbit coupling has inverted the bands.", "Without spin–orbit coupling, the gap in r²SCAN+rVV10 of a compound of Pb, Bi or Po can be far wider than the real one, as it is in PbTe and Bi₂Te₃.", "With spin–orbit coupling a gap in r²SCAN+rVV10 is usually too narrow, unless the bands are inverted, so it needn't be nearer the real one than the gap without."], "caution": "Some of these results are doubtful; see the notes after them.", "structure": {"cell": {"a": 8.22, "b": 4.73, "c": 8.26, "beta": 109.38}, "sites": [["Sr", "2m", 0.276, 0, 0.7951], ["Sr", "2n", 0.2499, 0.5, 0.2097], ["Bi", "1a", 0, 0, 0], ["As", "1e", 0.5, 0.5, 0], ["I", "1f", 0, 0.5, 0.5], ["I", "1g", 0.5, 0, 0.5]], "relaxed_in": "r²SCAN+rVV10", "starting_structure": "a calculated one from the Alexandria database"}, "values": {"refractive_index_at_long_wavelengths": 2.46, "electronic_permittivity": 6.03, "refractive_index_at_589_nm": 2.93, "refractive_index_at_589_nm_by_polarisation": {"along b": 2.85, "perpendicular to the ab plane": 2.85, "along a": 3.09}, "birefringence_at_long_wavelengths": 0.038, "birefringence_at_589_nm": 0.245, "abbe_number": null, "onset_of_direct_absorption_at_1_per_μm_eV": 1.83, "onset_above_band_gap_eV": 0.32, "onset_of_direct_absorption_at_10_per_μm_eV": 2.41, "direct_absorption_at_589_nm_per_μm": 4.6, "efficiency_of_an_ideal_solar_cell_0.5_μm_thick_by_direct_absorption_percent": 24.7}, "ground_state": {"method": "r²SCAN+rVV10", "program": "dft", "energy_above_hull_meV_per_atom": 20, "magnetic_order": "none"}, "notes_on_the_results": {"notes": ["Every transition is moved up by 0.31 eV, which makes the least direct gap 1.51 eV, as in HSE06. That is also its band gap.", "The transition across r²SCAN+rVV10's least direct gap, at Γ, is weak: its Kane energy 2|p|²/m is 0.37 eV, as a mean over polarisations. The first transition at that point whose mean Kane energy is 1 eV or more lies 0.68 eV higher.", "Direct absorption that is under 1 per μm, but can still matter in a thick piece, begins at the least direct gap of 1.51 eV.", "Some polarisation reaches 1 per μm at 1.55 eV, and at 2.06 eV all of them do, a spread of 0.51 eV. The first polarisation lies along b and the last at 5° from c, 90° apart.", "Up to 9 eV, the mean ε₂, smoothed by 0.1 eV, has peaks of 7.2 at 3.9 eV and 4.6 at 8.4 eV.", "Light of 589 nm lies above the direct gap, so the index there is the real part of a complex one, which we haven't tested and which can change fast with the wavelength. The mean index rises by 0.1175 from 656 to 486 nm, for an Abbe number of 16.4, which doesn't count, since the crystal absorbs at or near those wavelengths.", "Sunlight (AM1.5G) offers 28.7 mA/cm² above the band gap of 1.51 eV, of which a film 500 nm thick on a mirror, with no reflection at its front, absorbs 22.2. With only the radiative loss of a perfect absorber with that gap, a film's efficiency would be 24.7%.", "Spin–orbit coupling, which is left out, narrows the least direct gap by 0.34 eV, and may move the onsets by as much. The absorption at 589 nm could then be much stronger. A solar cell's efficiency could be far from this one."]}, "run_times": {"this_property": ["HSE06 single point with band energies (8 atoms, 54 k-points, bands at 6 k-points): 24 s on 16 vCPUs (Intel Xeon).", "r²SCAN+rVV10 single point with independent-particle optics (8 atoms, 54 k-points, 124 bands, k·p interpolation between the k-points): 94 s on 4 vCPUs (Intel Xeon).", "r²SCAN+rVV10 single point with independent-particle optics (8 atoms, 54 k-points, 1 k-point for the optics, 35 empty bands): 46 s on 4 vCPUs (Intel Xeon).", "Together these used 16 vCPU-minutes."]}}